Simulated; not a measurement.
{"material": "amorphous MgSiO₃ on GaAs", "family": "amorphous insulators on silicon, germanium and other cubic channels", "design": {"channel": "GaAs", "host": "Si", "guest": "Mg", "share": 0.5, "nitrogen": 0}, "what": "one cell of amorphous MgSiO₃", "formula": "Mg24O72Si24", "method": "Quenched from the melt with the learned potential PET-MAD, which also gave the vibrations, and relaxed with its cell in r²SCAN (our DFT code). The gap with vibrations is from one snapshot, so its difference from the gap at rest is noisy. A gap is at Γ. It passes over one filled level for every 20 anions, and up to as many empty ones that are spread over fewer than ten atoms. The optical permittivity is from r²SCAN in VASP.", "check_against_measurements": {"summary": "This method failed its check, against internal photoemission from one group on 12 channels and photoemission from seven groups on silicon. Between channels, a change in the insulator's conduction edge over the channel's valence edge was 0.68 eV off (root mean square), where 0.5 was allowed and predicting no change gives 0.70. A change of insulator was 0.69 eV off for electrons, against 0.64, and 0.87 for holes, against 0.92. Without silica, both were about twice as far off as predicting no change. Against internal photoemission, the conduction edges of insulators other than silica lay 0.5 eV too low on silicon, on average, and 0.5 eV too high on germanium. Barriers for holes were 0.7 eV too high on average, and Al₂O₃'s and HfO₂'s on silicon 0.9 to 2.3 eV too high. Nine of the alloy channels weren't compared, SiGe among them. The channel's gap, which the barrier for electrons subtracts, is unchecked, as are the density, the permittivity and the bonds.", "properties": {}}, "caveats": ["By our own rule, a cell is partly crystallised if its cations' strongest Bragg peak is over half a perfect crystal's. Glassy ones have 0.15 to 0.4 of it, and some lie between.", "The hybrid's gaps of these glasses can miss those of real films by about 2 eV either way. Silica's is 9.9 eV against a measured 8.9 (Afanas'ev and Stesmans, 2000)."], "quench_ps": 14.4, "partly_crystallised": false, "density_g_cm3": 2.647, "optical_permittivity_zz": 2.421, "gap_ev": {"r2scan": 4.739, "hse06": 5.852, "dielectric_dependent_pbe0": 8.247, "dielectric_dependent_pbe0_with_vibrations": 7.995}, "cations": {"Mg": {"anions_around": 4.625, "median_bond_angstrom": 2.018}, "Si": {"anions_around": 4.0, "median_bond_angstrom": 1.628}}, "largest_force_left_ev_angstrom": 0.019, "structure_from_learned_potential": {"lattice_angstrom": [[11.466, 0.0, 0.0], [0.0, 11.466, 0.0], [0.0, 0.0, 11.466]], "sites_fractional": [["O", 0.5264, 0.0124, 0.5556], ["Mg", 0.0626, 0.7851, 0.6569], ["O", 0.4862, 0.0022, 0.9637], ["O", 0.9605, 0.5066, 0.9551], ["Mg", 0.0434, 0.6841, 0.3364], ["O", 0.3503, 0.3113, 0.9248], ["Mg", 0.6895, 0.4648, 0.0623], ["Si", 0.4028, 0.5225, 0.395], ["O", 0.4452, 0.2274, 0.4958], ["Mg", 0.1675, 0.1059, 0.6815], ["O", 0.7457, 0.8702, 0.2825], ["O", 0.1207, 0.946, 0.5941], ["O", 0.3057, 0.8482, 0.4786], ["Si", 0.2287, 0.6551, 0.1381], ["O", 0.5591, 0.7913, 0.3968], ["O", 0.341, 0.4218, 0.6731], ["O", 0.9037, 0.726, 0.9272], ["O", 0.6587, 0.1095, 0.0951], ["Si", 0.1801, 0.8237, 0.9376], ["Si", 0.5981, 0.7863, 0.7261], ["O", 0.1546, 0.3753, 0.7975], ["O", 0.0062, 0.1522, 0.6867], ["O", 0.9575, 0.8301, 0.3077], ["O", 0.4939, 0.8711, 0.7786], ["O", 0.0758, 0.0699, 0.185], ["Mg", 0.6147, 0.6291, 0.4605], ["Si", 0.6034, 0.8461, 0.2779], ["O", 0.1377, 0.4874, 0.5853], ["Mg", 0.6179, 0.0562, 0.7128], ["Mg", 0.0071, 0.2452, 0.5424], ["O", 0.6321, 0.3472, 0.6842], ["Si", 0.4408, 0.8702, 0.9143], ["O", 0.8085, 0.0548, 0.6902], ["Mg", 0.771, 0.3551, 0.5869], ["Si", 0.8133, 0.1586, 0.367], ["O", 0.6797, 0.1194, 0.3369], ["O", 0.017, 0.3786, 0.1978], ["Mg", 0.462, 0.4408, 0.9433], ["O", 0.8521, 0.2516, 0.8262], ["Si", 0.8567, 0.9035, 0.371], ["O", 0.7721, 0.4983, 0.7865], ["O", 0.5096, 0.5676, 0.3069], ["O", 0.0562, 0.2073, 0.389], ["Si", 0.8155, 0.918, 0.6431], ["O", 0.6292, 0.3727, 0.9229], ["Si", 0.2144, 0.2795, 0.8897], ["O", 0.6791, 0.7173, 0.8128], ["Mg", 0.8402, 0.6668, 0.7751], ["O", 0.4817, 0.5078, 0.5124], ["Mg", 0.4048, 0.1464, 0.8725], ["Si", 0.5922, 0.104, 0.2262], ["O", 0.3339, 0.4124, 0.3464], ["O", 0.3673, 0.6726, 0.1652], ["O", 0.7686, 0.6521, 0.3565], ["O", 0.2387, 0.2151, 0.2626], ["Si", 0.2179, 0.9619, 0.4961], ["Mg", 0.9608, 0.8794, 0.8869], ["O", 0.3028, 0.8918, 0.9126], ["O", 0.6999, 0.9006, 0.9968], ["O", 0.1632, 0.741, 0.2283], ["O", 0.2957, 0.6874, 0.6386], ["O", 0.9663, 0.6249, 0.6651], ["Mg", 0.8084, 0.7155, 0.2075], ["Si", 0.2528, 0.7117, 0.51], ["O", 0.8573, 0.2191, 0.2492], ["O", 0.4625, 0.1518, 0.7126], ["O", 0.8871, 0.0382, 0.3707], ["Si", 0.906, 0.6214, 0.0203], ["Si", 0.1313, 0.1315, 0.3009], ["O", 0.7625, 0.6172, 0.0558], ["Mg", 0.7386, 0.2392, 0.9587], ["Mg", 0.4217, 0.5809, 0.6689], ["Mg", 0.4755, 0.855, 0.5245], ["O", 0.5446, 0.7147, 0.6171], ["O", 0.9005, 0.8423, 0.7217], ["O", 0.5955, 0.7366, 0.1808], ["O", 0.4881, 0.7579, 0.9746], ["O", 0.949, 0.0525, 0.8903], ["O", 0.1215, 0.2727, 0.9953], ["O", 0.4948, 0.1988, 0.2237], ["Mg", 0.387, 0.2493, 0.3351], ["Si", 0.4337, 0.1144, 0.5775], ["O", 0.81, 0.3475, 0.0772], ["Mg", 0.4801, 0.3539, 0.6037], ["Si", 0.6436, 0.4389, 0.793], ["O", 0.9377, 0.3981, 0.6257], ["O", 0.5238, 0.5167, 0.7965], ["O", 0.1974, 0.5166, 0.1445], ["Si", 0.9054, 0.1288, 0.7784], ["O", 0.8275, 0.2321, 0.4851], ["O", 0.1805, 0.263, 0.5996], ["O", 0.1098, 0.813, 0.8187], ["O", 0.6785, 0.8907, 0.6697], ["O", 0.9586, 0.5409, 0.4388], ["O", 0.3114, 0.6287, 0.4115], ["O", 0.7332, 0.493, 0.4985], ["O", 0.5447, 0.9663, 0.2347], ["Mg", 0.0902, 0.8967, 0.2013], ["Mg", 0.1811, 0.3788, 0.2643], ["Mg", 0.9234, 0.4095, 0.8102], ["Si", 0.9997, 0.5196, 0.5804], ["O", 0.9563, 0.6479, 0.1494], ["O", 0.8116, 0.4418, 0.2818], ["O", 0.1805, 0.0065, 0.3671], ["O", 0.2059, 0.7006, 0.004], ["O", 0.2303, 0.1455, 0.8401], ["O", 0.6605, 0.1041, 0.8754], ["O", 0.3018, 0.0591, 0.5637], ["Mg", 0.0757, 0.0941, 0.0145], ["Mg", 0.6562, 0.7386, 0.9821], ["O", 0.8325, 0.8778, 0.5085], ["O", 0.1142, 0.721, 0.4924], ["Mg", 0.0785, 0.4328, 0.0508], ["Si", 0.2075, 0.3852, 0.6591], ["Si", 0.8814, 0.3465, 0.1999], ["Si", 0.8188, 0.5276, 0.3938], ["Si", 0.6326, 0.0195, 0.985], ["Si", 0.4971, 0.6268, 0.1755], ["O", 0.0977, 0.908, 0.0207], ["O", 0.531, 0.5285, 0.0806]]}, "structure_after_r2scan": {"lattice_angstrom": [[11.769, -0.067, -0.294], [-0.067, 11.483, -0.257], [-0.294, -0.257, 11.198]], "sites_fractional": [["O", 0.5127, 0.0112, 0.553], ["Mg", 0.0522, 0.7868, 0.6448], ["O", 0.4875, 0.999, 0.9635], ["O", 0.957, 0.5108, 0.9539], ["Mg", 0.0481, 0.6864, 0.3178], ["O", 0.3611, 0.3064, 0.9379], ["Mg", 0.6974, 0.4654, 0.072], ["Si", 0.4034, 0.5209, 0.3902], ["O", 0.4305, 0.2231, 0.5006], ["Mg", 0.1626, 0.1079, 0.6823], ["O", 0.7475, 0.8666, 0.2816], ["O", 0.1164, 0.9423, 0.5859], ["O", 0.2992, 0.8449, 0.4753], ["Si", 0.2327, 0.6594, 0.1306], ["O", 0.567, 0.7948, 0.3981], ["O", 0.3394, 0.4271, 0.6771], ["O", 0.9115, 0.7323, 0.9378], ["O", 0.6514, 0.1132, 0.1015], ["Si", 0.1889, 0.8256, 0.9277], ["Si", 0.6043, 0.7876, 0.7199], ["O", 0.1719, 0.3816, 0.8171], ["O", 0.0052, 0.1498, 0.6917], ["O", 0.959, 0.8348, 0.305], ["O", 0.5051, 0.8751, 0.7715], ["O", 0.0629, 0.0709, 0.1833], ["Mg", 0.617, 0.6286, 0.4592], ["Si", 0.6084, 0.8458, 0.2785], ["O", 0.132, 0.4902, 0.6051], ["Mg", 0.6115, 0.0516, 0.7104], ["Mg", 0.0025, 0.2487, 0.5524], ["O", 0.6294, 0.3431, 0.6775], ["Si", 0.4442, 0.867, 0.9032], ["O", 0.8074, 0.0541, 0.691], ["Mg", 0.767, 0.3606, 0.5878], ["Si", 0.8122, 0.1652, 0.3667], ["O", 0.6774, 0.1347, 0.3406], ["O", 0.0177, 0.3809, 0.199], ["Mg", 0.4696, 0.4371, 0.9377], ["O", 0.8508, 0.2492, 0.8264], ["Si", 0.861, 0.907, 0.3689], ["O", 0.7677, 0.4998, 0.783], ["O", 0.5077, 0.5716, 0.3096], ["O", 0.051, 0.1939, 0.4026], ["Si", 0.8137, 0.9176, 0.6428], ["O", 0.6339, 0.3726, 0.9202], ["Si", 0.2253, 0.2812, 0.9044], ["O", 0.6857, 0.723, 0.8101], ["Mg", 0.8421, 0.6724, 0.7767], ["O", 0.4784, 0.502, 0.5124], ["Mg", 0.4016, 0.139, 0.881], ["Si", 0.5864, 0.1038, 0.2298], ["O", 0.3397, 0.4098, 0.3281], ["O", 0.3702, 0.6687, 0.1585], ["O", 0.7725, 0.6539, 0.3619], ["O", 0.2258, 0.2131, 0.2709], ["Si", 0.2132, 0.9573, 0.4933], ["Mg", 0.9715, 0.8813, 0.889], ["O", 0.3091, 0.8864, 0.8938], ["O", 0.6927, 0.8983, 0.0073], ["O", 0.1694, 0.7477, 0.2213], ["O", 0.3036, 0.6915, 0.6386], ["O", 0.9611, 0.6324, 0.664], ["Mg", 0.8123, 0.715, 0.2131], ["Si", 0.2523, 0.7083, 0.5081], ["O", 0.8562, 0.226, 0.2514], ["O", 0.4592, 0.1486, 0.7219], ["O", 0.8778, 0.0427, 0.3672], ["Si", 0.9063, 0.625, 0.0238], ["Si", 0.1223, 0.1297, 0.306], ["O", 0.7664, 0.6202, 0.0525], ["Mg", 0.7379, 0.2371, 0.9518], ["Mg", 0.4237, 0.5837, 0.6691], ["Mg", 0.4698, 0.85, 0.5182], ["O", 0.5436, 0.7102, 0.611], ["O", 0.8951, 0.8437, 0.7264], ["O", 0.5928, 0.7341, 0.1776], ["O", 0.4867, 0.7517, 0.9581], ["O", 0.954, 0.055, 0.8941], ["O", 0.1383, 0.2777, 0.0119], ["O", 0.4809, 0.1848, 0.2255], ["Mg", 0.3788, 0.2434, 0.3342], ["Si", 0.4237, 0.1123, 0.5822], ["O", 0.8173, 0.3467, 0.0681], ["Mg", 0.4729, 0.3561, 0.6058], ["Si", 0.6438, 0.4379, 0.7907], ["O", 0.9359, 0.4012, 0.639], ["O", 0.5286, 0.515, 0.7935], ["O", 0.1934, 0.5235, 0.1381], ["Si", 0.9073, 0.128, 0.7803], ["O", 0.8321, 0.2389, 0.4903], ["O", 0.1742, 0.2661, 0.6122], ["O", 0.1078, 0.8132, 0.8102], ["O", 0.6789, 0.8876, 0.6558], ["O", 0.9531, 0.5269, 0.4456], ["O", 0.3112, 0.6237, 0.4081], ["O", 0.7299, 0.4919, 0.4925], ["O", 0.5501, 0.964, 0.237], ["Mg", 0.097, 0.9023, 0.2], ["Mg", 0.1876, 0.3776, 0.2462], ["Mg", 0.9073, 0.4093, 0.8151], ["Si", 0.997, 0.5181, 0.5899], ["O", 0.9567, 0.6428, 0.1606], ["O", 0.8094, 0.4485, 0.2697], ["O", 0.1769, 0.0005, 0.36], ["O", 0.2118, 0.7036, 0.994], ["O", 0.2292, 0.1452, 0.8496], ["O", 0.6631, 0.094, 0.8774], ["O", 0.2933, 0.0578, 0.5689], ["Mg", 0.0856, 0.0989, 0.0151], ["Mg", 0.6508, 0.7357, 0.9822], ["O", 0.8428, 0.8798, 0.5075], ["O", 0.1163, 0.711, 0.4855], ["Mg", 0.0726, 0.435, 0.0472], ["Si", 0.2077, 0.39, 0.6734], ["Si", 0.8848, 0.3484, 0.198], ["Si", 0.8177, 0.5278, 0.3951], ["Si", 0.6312, 0.017, 0.989], ["Si", 0.4974, 0.6252, 0.1747], ["O", 0.1186, 0.9146, 0.0169], ["O", 0.5381, 0.5258, 0.081]]}, "run_times": ["r²SCAN and HSE06 on the channel's crystal in our DFT code (8 atoms): 46 s on 16 vCPUs (Intel Xeon).", "melt, quench and vibrations of the glass with PET-MAD, 6 runs (120 atoms): 3,242 to 4,259 s each on 4 vCPUs (AMD EPYC).", "r²SCAN relaxation of the glass in our DFT code, 6 runs (120 atoms): 161 to 710 s each on 16 vCPUs (Intel Xeon).", "levels of the glass in our DFT code, once with HSE06 and twice with dielectric-dependent PBE0, 6 runs (120 atoms): 285 to 844 s each on 16 vCPUs (AMD EPYC, Intel Xeon).", "melt and quench of the insulator on the channel with PET-MAD, 10 runs (255 atoms): 648 to 1,406 s each on 16 vCPUs (AMD EPYC, Intel Xeon).", "r²SCAN relaxation of the stack in our DFT code, 10 runs (255 atoms): 219 to 550 s each on 16 vCPUs (AMD EPYC, Intel Xeon)."]}